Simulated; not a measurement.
{"formula": "Nb4W2Ga3C3", "space_group": "C2/c", "property": "plasma frequency and Fermi velocity", "method": {"name": "r²SCAN", "program": "The DFT code and BoltzTraP2 26.3.1", "known_error": "In our tests on 28 metals, its plasma frequencies missed the measured ones by 13% in the median and were mostly too high, most of all in the magnets Fe and FeSn, at 1.7 and 2.6 times the measured."}, "notes": ["BoltzTraP2 interpolated the bands from 1357 irreducible k-points. The sums over the Fermi surface are at 300 K, without spin–orbit coupling. The plasma frequency is Drude's, unscreened. All electrons are taken to have one mean free path λ, which isn't calculated. Correlations that make electrons heavier are left out."], "structure": {"cell": {"a": 9.378, "b": 5.416, "c": 13.589, "beta": 103.37}, "sites": [["Nb", "8f", 0.1143, 0.0821, 0.0934], ["Nb", "8f", 0.2183, 0.0841, 0.4066], ["W", "8f", 0.0566, 0.4157, 0.9169], ["Ga", "4e", 0, 0.8881, 0.25], ["Ga", "8f", 0.152, 0.4323, 0.2502], ["C", "4c", 0.25, 0.25, 0], ["C", "8f", 0.0835, 0.2493, 0.5]], "relaxed_in": "r²SCAN", "starting_structure": "a calculated one from the Open Quantum Materials Database"}, "values": {"plasma_frequency_eV": 3.72, "rms_fermi_velocity_1e5_m_per_s": 4.38, "resistivity_times_mean_free_path_1e-16_ohm_m2": 16.6, "lowest_plasma_frequency_eV": 2.08, "highest_plasma_frequency_eV": 4.36, "resistivity_times_mean_free_path_along_best_axis_1e-16_ohm_m2": 12.4, "resistivity_times_mean_free_path_along_worst_axis_1e-16_ohm_m2": 44.5}, "ground_state": {"method": "r²SCAN", "program": "dft", "energy_above_hull_meV_per_atom": 49, "magnetic_order": "none"}, "notes_on_the_results": {"notes": ["The plasma frequency is 4.36 eV along a, 4.27 along b and 2.08 normal to the ab plane, with a root mean square of 3.72. On their own k-mesh, these sums have 0.39 states per eV and atom at the Fermi level.", "The resistivity times λ is 12.4 × 10⁻¹⁶ Ω m² along a, 13.0 along b and 44.5 normal to the ab plane, with a harmonic mean of 16.6."]}, "run_times": {"this_property": ["r²SCAN single point with band energies, 8 runs (24 atoms, 144 k-points): from 40 s (bands at 320 k-points) to 59 s (bands at 468 k-points) on 16 vCPUs, summing to 6.7 min.", "BoltzTraP2, band interpolation and Boltzmann transport, 4 runs (24 atoms): from 3 s (11 bands, 70 irreducible k-points) to 9 s (12 bands, 1,357 irreducible k-points) on 4 vCPUs (Intel Xeon), summing to 20 s.", "Together these used 1.8 vCPU-hours."]}}